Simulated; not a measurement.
{"formula": "C4H7BF2N2O2", "space_group": "P2_1/c", "property": "spin–orbit splittings at the band edges", "method": {"name": "r²SCAN with spin–orbit coupling", "program": "dft", "known_error": "In our tests on 11 semiconductors with no atom heavier than tellurium, r²SCAN's split-off energies were typically 5% under the measured ones (in Carrier and Wei, arXiv:cond-mat/0403409), while its gaps are usually too narrow, and its spin splittings have had only one test against measurement (Sakano et al., arXiv:1205.3005)."}, "notes": ["The bands, and so the gap, were made self-consistent with spin–orbit coupling, with no atom moved.", "The crystal has an inversion, which with time reversal keeps every level twofold, so no band's spins are split.", "Coordinates of k are in the reciprocal axes of the conventional cell.", "The remaining notes are on the crystal's structure and ground state.", "In a crystal of molecules, the gap in r²SCAN+rVV10 was typically 35 to 45% narrower than by G₀W₀ in our tests."], "structure": {"cell": {"a": 6.623, "b": 13.038, "c": 8.83, "beta": 122.33}, "sites": [["C", "4e", 0.0422, 0.1229, 0.41], ["C", "4e", 0.0852, 0.5856, 0.4008], ["C", "4e", 0.276, 0.0763, 0.4842], ["C", "4e", 0.3419, 0.6818, 0.3282], ["H", "4e", 0.0756, 0.0395, 0.157], ["H", "4e", 0.0794, 0.6461, 0.4834], ["H", "4e", 0.2402, 0.5368, 0.4831], ["H", "4e", 0.3441, 0.057, 0.4005], ["H", "4e", 0.3271, 0.7355, 0.2291], ["H", "4e", 0.3913, 0.7219, 0.4515], ["H", "4e", 0.4786, 0.6247, 0.3568], ["B", "4e", 0.1687, 0.158, 0.7153], ["O", "4e", 0.0188, 0.6542, 0.9805], ["O", "4e", 0.3377, 0.0723, 0.7631], ["N", "4e", 0.1136, 0.6311, 0.2628], ["N", "4e", 0.4115, 0.0498, 0.6502], ["F", "4e", 0.059, 0.1477, 0.8095], ["F", "4e", 0.2887, 0.2509, 0.7509]], "relaxed_in": "r²SCAN+rVV10", "starting_structure": "a measured one from the Crystallography Open Database"}, "values": {"r²SCAN_gap_without_the_coupling_eV": 3.21, "r²SCAN_gap_with_the_coupling_eV": 3.21, "valence_top_at": "near k = (0.42, 0, −0.75)", "conduction_bottom_at": "zone-boundary point k = (0.5, 0, 0)", "valence_spin_splitting_meV": 0, "valence_spin_splitting_coefficient_α_eV_Å": 0, "conduction_spin_splitting_meV": 0, "conduction_spin_splitting_coefficient_α_eV_Å": 0}, "ground_state": {"method": "r²SCAN+rVV10", "program": "dft", "energy_above_hull_meV_per_atom": 299, "magnetic_order": "none"}, "notes_on_the_results": {"notes": ["Without the coupling, neither edge is a threefold level that lies clear of the other bands, so no split-off energy is given.", "The remaining notes are on the crystal's structure and ground state.", "Its volume ends 6% smaller than in the measured structure from which it began. The calculation leaves out thermal and zero-point expansion."]}, "run_times": {"this_property": ["r²SCAN single point, 2 runs (72 atoms): 8 s (20 k-points) and 22 s (60 k-points) on 16 vCPUs (Intel Xeon).", "r²SCAN single point with band energies, 2 runs (72 atoms, 20 k-points): 14 s (bands at 15 k-points) and 36 s (bands at 50 k-points) on 16 vCPUs (Intel Xeon).", "r²SCAN+SOC single point with band energies (72 atoms, 20 k-points, with a search for the band edges over many further k-points): 36 s on 16 vCPUs (Intel Xeon).", "Together these used 31 vCPU-minutes."]}}